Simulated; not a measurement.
{"formula": "CsNH2SO3", "space_group": "Pnma", "property": "spin–orbit splittings at the band edges", "method": {"name": "r²SCAN with spin–orbit coupling", "program": "dft", "known_error": "In our tests on 11 semiconductors with no atom heavier than tellurium, r²SCAN's split-off energies were typically 5% under the measured ones (in Carrier and Wei, arXiv:cond-mat/0403409), while its gaps are usually too narrow, and its spin splittings have had only one test against measurement (Sakano et al., arXiv:1205.3005)."}, "notes": ["The bands, and so the gap, were made self-consistent with spin–orbit coupling, with no atom moved.", "The crystal has an inversion, which with time reversal keeps every level twofold, so no band's spins are split.", "Coordinates of k are in the reciprocal axes of the conventional cell.", "The remaining notes are on the crystal's structure and ground state.", "A real form can lie above another if it is made at high pressure or temperature. DFT can also misrank two forms, as r²SCAN puts rutile above anatase, and hcp Co above bcc.", "The gap in r²SCAN is typically 20 to 30% too narrow, by our tests."], "caution": "The crystal's structure or ground state is in some doubt; see the notes after the results.", "values": {"r²SCAN_gap_without_the_coupling_eV": 5.97, "r²SCAN_gap_with_the_coupling_eV": 5.97, "valence_top_at": "near k = (0, 0.38, 0)", "conduction_bottom_at": "Γ", "valence_spin_splitting_meV": 0, "valence_spin_splitting_coefficient_α_eV_Å": 0, "conduction_spin_splitting_meV": 0, "conduction_spin_splitting_coefficient_α_eV_Å": 0}, "structure": {"cell": {"a": 8.625, "b": 6.577, "c": 8.49}, "sites": [["Cs", "4c", 0.1231, 0.25, 0.0803], ["N", "4c", 0.5029, 0.25, 1.0007], ["H", "8d", 0.0073, 0.1249, 0.4286], ["S", "4c", 0.1441, 0.25, 0.6334], ["O", "4c", 0.2943, 0.25, 0.5538], ["O", "8d", 0.1169, 0.0636, 0.7233]], "relaxed_in": "r²SCAN", "starting_structure": "a calculated one from the Materials Project"}, "ground_state": {"method": "r²SCAN", "program": "dft", "energy_above_hull_meV_per_atom": 86, "magnetic_order": "none"}, "notes_on_the_results": {"notes": ["Without the coupling, neither edge is a threefold level that lies clear of the other bands, so no split-off energy is given.", "The remaining notes are on the crystal's structure and ground state.", "Another structure of this formula, a measured one (COD 8101552) in space group P2_1/c, lies 26 meV per atom below the crystal."]}, "run_times": {"this_property": ["r²SCAN+SOC single point with band energies (32 atoms, 24 k-points, with a search for the band edges over many further k-points): 22 s on 16 vCPUs (AMD EPYC)."]}}